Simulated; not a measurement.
{"formula": "Pb3MgCl8", "space_group": "R-3m", "property": "electric field gradients and quadrupole couplings", "method": {"name": "r²SCAN+rVV10", "program": "dft", "known_error": "In our tests on 74 crystals, 83 quadrupole couplings of various elements lay typically 10% from the measured ones, and within 25% four times in five, though small ones can be far off."}, "notes": ["The gradients are for atoms at rest. Vzz is the tensor's principal value of largest size. A coupling is the size of eQVzz/h, for the isotope's tabulated quadrupole moment Q (Stone, IAEA, INDC(NDS)-0833, 2021). A site's number counts its element's sites in the structure's order.", "Spin–orbit coupling is left out, which can move the gradients at and beside Pb. In our tests it moved some heavy elements' by next to nothing, and Bi's in Bi₂Se₃ by over half.", "We haven't compared a gradient at Pb with measurement, so the known error doesn't cover it.", "The remaining notes are on the crystal's structure and ground state.", "Without spin–orbit coupling, the gap in r²SCAN+rVV10 of a halide of Tl or Pb is typically about 10% too narrow.", "With spin–orbit coupling a gap in r²SCAN+rVV10 is usually too narrow, so it needn't be nearer the real one than the gap without."], "caution": "Some of these results are doubtful; see the notes after them.", "structure": {"cell": {"a": 8.358, "c": 17.096}, "sites": [["Pb", "9d", 0.5, 0, 0.5], ["Mg", "3b", 0, 0, 0.5], ["Cl", "6c", 0, 0, 0.2553], ["Cl", "18h", 0.1477, 0.8523, 0.5821]], "relaxed_in": "r²SCAN+rVV10", "starting_structure": "a calculated one from the Alexandria database"}, "values": {"sites": {"Pb": {"Vzz_1e21_V_per_m2": 13.9, "asymmetry": 0.15}, "Mg": {"Vzz_1e21_V_per_m2": 0.34, "asymmetry": 0.0, "isotope": "25Mg", "quadrupole_coupling_size_MHz": 1.65, "highest_NQR_line_MHz": 0.494}, "Cl1": {"Vzz_1e21_V_per_m2": -0.77, "asymmetry": 0.0, "Vzz_axis": "along c", "isotope": "35Cl", "quadrupole_coupling_size_MHz": 1.52, "highest_NQR_line_MHz": 0.762}, "Cl2": {"Vzz_1e21_V_per_m2": 3.47, "asymmetry": 0.9, "Vzz_axis": "at right angles to c", "isotope": "35Cl", "quadrupole_coupling_size_MHz": 6.86, "highest_NQR_line_MHz": 3.86}}}, "ground_state": {"method": "r²SCAN+rVV10", "program": "dft", "energy_above_hull_meV_per_atom": 92, "magnetic_order": "none"}, "notes_on_the_results": {"notes": ["By Löwdin's projections, Cl1's p orbital along the axis of Vzz holds 1.83 electrons, and the two across it 1.80 each on average; Cl2's p orbital along the axis of Vzz holds 1.83 electrons, and the two across it 1.86 each on average. These counts move charge from anions to cations, so they compare only between sites with like neighbours, and to about 0.03 electron. In our tests an imbalance of under 0.2 electron followed the gradient poorly.", "Where the asymmetry is near 1, Vzz's sign and axis say little."]}, "run_times": {"this_property": ["r²SCAN+rVV10 single point with electric field gradients (12 atoms, 5×5×5 k-mesh): 18 s on 4 vCPUs (Intel Xeon).", "r²SCAN+rVV10 single point (12 atoms, 5×5×5 k-mesh): 28 s on 4 vCPUs (Intel Xeon).", "Together these used 3.1 vCPU-minutes."]}}